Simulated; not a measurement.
{"formula": "BiSI", "space_group": "Pnma", "property": "electric field gradients and quadrupole couplings", "method": {"name": "r²SCAN+rVV10", "program": "dft", "known_error": "In our tests on 74 crystals, 83 quadrupole couplings of various elements lay typically 10% from the measured ones, and within 25% four times in five, though small ones can be far off."}, "notes": ["The gradients are for atoms at rest. Vzz is the tensor's principal value of largest size. A coupling is the size of eQVzz/h, for the isotope's tabulated quadrupole moment Q (Stone, IAEA, INDC(NDS)-0833, 2021, and for Bi arXiv:2503.19488). The gradients are calculated with harder PAW data than usual, which can change the gradients at elements other than Bi by about a tenth.", "Spin–orbit coupling is left out, which can move the gradients at and beside Bi and I. In our tests it moved some heavy elements' by next to nothing, and Bi's in Bi₂Se₃ by over half.", "The remaining notes are on the crystal's structure and ground state.", "Without spin–orbit coupling, the gap in r²SCAN+rVV10 of a compound of Pb, Bi or Po can be far wider than the real one, as it is in PbTe and Bi₂Te₃.", "With spin–orbit coupling a gap in r²SCAN+rVV10 is usually too narrow, so it needn't be nearer the real one than the gap without."], "caution": "The crystal's structure or ground state is in some doubt; see the notes after the results.", "structure": {"cell": {"a": 8.578, "b": 4.174, "c": 10.357}, "sites": [["Bi", "4c", 0.1298, 0.25, 0.1232], ["S", "4c", 0.3409, 0.25, 0.4521], ["I", "4c", 0.5094, 0.25, 0.8287]], "relaxed_in": "r²SCAN+rVV10", "starting_structure": "a measured one from the Crystallography Open Database"}, "values": {"sites": {"Bi": {"Vzz_1e21_V_per_m2": -32.1, "asymmetry": 0.25, "Vzz_axis": "at 15° to its shortest bond (to S)", "isotope": "209Bi", "quadrupole_coupling_size_MHz": 328, "highest_NQR_line_MHz": 54.4}, "S": {"Vzz_1e21_V_per_m2": -5.65, "asymmetry": 0.71, "isotope": "33S", "quadrupole_coupling_size_MHz": 9.48, "highest_NQR_line_MHz": 5.13}, "I": {"Vzz_1e21_V_per_m2": -26.4, "asymmetry": 0.59, "isotope": "127I", "quadrupole_coupling_size_MHz": 440, "highest_NQR_line_MHz": 124}}}, "ground_state": {"method": "r²SCAN+rVV10", "program": "dft", "energy_above_hull_meV_per_atom": 0, "magnetic_order": "none"}, "notes_on_the_results": {"notes": ["By Löwdin's projections, Bi's p orbital along the axis of Vzz holds 0.80 electrons, and the two across it 0.73 each on average. These counts move charge from anions to cations, so they compare only between sites with like neighbours, and to about 0.03 electron. In our tests an imbalance of under 0.2 electron followed the gradient poorly.", "The remaining notes are on the crystal's structure and ground state.", "Only estimates put some other structures of this formula higher, so one may still be lower. They rest partly on a stored DFT result in the DFT code's r²SCAN, shifted by a fit to the scale of the DFT code's r²SCAN+rVV10, and partly on a structure that a learned potential relaxed, and DFT didn't."]}, "run_times": {"this_property": ["r²SCAN+rVV10 single point with electric field gradients (12 atoms, 120 k-points, 800 eV cutoff): 59 s on 4 vCPUs (AMD EPYC).", "r²SCAN+rVV10 single point (12 atoms, 120 k-points): 35 s on 4 vCPUs (AMD EPYC).", "Together these used 6.3 vCPU-minutes."]}}